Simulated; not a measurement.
{"formula": "CuC10N2H8I2Cl2", "space_group": "P-1", "property": "orbital make-up of the electronic states", "method": {"name": "r²SCAN+rVV10, with Löwdin's projections of the states", "program": "our DFT code", "known_error": "In our tests on 61 crystals, our DFT code and VASP agreed within 0.05 eV on a centre and 1 point on a share nine times in ten, but another choice of orbitals often changes a share by 10 to 60% of itself, and typically moves a centre by 0.1 eV, or by 0.3 for an early metal's d and 0.7 for a metal's p."}, "notes": ["Our DFT code projects the states on free atoms' orbitals, made orthogonal by Löwdin's method, and our own script averages over energy, so counts and shares are approximate.", "A shell's centre is the mean energy of the middle 80% of its filled states, over all its element's atoms, and its marks are the means around their 10% and 90% points. Its count includes its share of the bonds, so a formally empty shell has one too.", "Energies are from the valence-band top, and states are counted down to −12 eV. A shell may have gaps between its marks, so its centre is a mean and needn't be a level. Weight in a distant band can pull a mark far out, and the centre too.", "The shares of the highest filled and the lowest empty state are means over any states that are degenerate with them. Those within 0.3 eV can differ, since a flatter band nearby can outweigh that state.", "The rest of the states lies in shells that aren't named, such as most elements' outer s, or in no orbital, as between the atoms. Most metals' empty p shells aren't projected on, so their neighbours' counts and shares take in part of that weight.", "These states are calculated without spin–orbit coupling, which would split I 5p.", "The remaining notes are on the crystal's structure and ground state.", "Without a U, the gap in r²SCAN+rVV10 of a compound with moments on an open d shell can be several times too narrow.", "r²SCAN+rVV10 can choose the wrong magnetic order, or give one to a crystal that really has none."], "caution": "Some of these results are doubtful; see the notes after them.", "structure": {"cell": {"a": 4.003, "b": 8.353, "c": 10.055, "alpha": 91.06, "beta": 93.93, "gamma": 99.29}, "sites": [["N", "2i", 0.0341, 0.1717, 0.8649], ["H", "2i", 0.0874, 0.5087, 0.608], ["H", "2i", 0.1297, 0.4488, 0.1716], ["H", "2i", 0.1559, 0.6745, 0.0087], ["H", "2i", 0.2144, 0.0276, 0.7265], ["Cu", "1a", 0, 0, 0], ["C", "2i", 0.0458, 0.5622, 0.1964], ["C", "2i", 0.0604, 0.6856, 0.1059], ["C", "2i", 0.0709, 0.413, 0.6794], ["C", "2i", 0.1426, 0.1452, 0.7444], ["C", "2i", 0.163, 0.264, 0.6493], ["I", "2i", 0.3089, 0.217, 0.4582], ["Cl", "2i", 0.4208, 0.1569, 0.1343]], "relaxed_in": "r²SCAN+rVV10", "starting_structure": "a measured one from the Crystallography Open Database"}, "values": {"filled_shells": {"N 2p": {"electrons_per_atom": 3.4, "centre_eV": -5.14, "lower_mark_eV": -9.5, "upper_mark_eV": -1.9}, "H 1s": {"electrons_per_atom": 0.7, "centre_eV": -6.39, "lower_mark_eV": -10.4, "upper_mark_eV": -3.5}, "Cu 3d": {"electrons_per_atom": 9.3, "centre_eV": -2.2, "lower_mark_eV": -4.0, "upper_mark_eV": -0.8}, "C 2p": {"electrons_per_atom": 2.8, "centre_eV": -5.36, "lower_mark_eV": -10.2, "upper_mark_eV": -1.8}, "I 5p": {"electrons_per_atom": 4.9, "centre_eV": -1.73, "lower_mark_eV": -4.6, "upper_mark_eV": -0.5}, "Cl 3p": {"electrons_per_atom": 5.6, "centre_eV": -1.82, "lower_mark_eV": -3.6, "upper_mark_eV": -0.7}}, "shares_within_0.3_eV_of_the_valence_band_top_percent": {"Cl 3p": 34, "Cu 3d": 25, "N 2p": 16, "I 5p": 12, "C 2p": 5, "H 1s": 2, "the rest": 7}, "shares_within_0.3_eV_of_the_conduction_band_bottom_percent": {"Cu 3d": 52, "Cl 3p": 24, "N 2p": 12, "C 2p": 2, "H 1s": 1, "I 5p": 1, "the rest": 8}, "shares_of_the_highest_filled_state_percent": {"Cl 3p": 37, "Cu 3d": 27, "N 2p": 17, "I 5p": 6, "C 2p": 4, "H 1s": 2, "the rest": 7}, "shares_of_the_lowest_empty_state_percent": {"Cu 3d": 52, "Cl 3p": 23, "N 2p": 12, "C 2p": 2, "I 5p": 2, "H 1s": 1, "the rest": 8}}, "ground_state": {"method": "r²SCAN+rVV10", "program": "our DFT code", "energy_above_hull_meV_per_atom": 301, "magnetic_order": "antiferromagnetic"}, "notes_on_the_results": {"notes": ["What a shell has below the lowest energy that is counted, as in the 2s bands of N, O and F, is left out, so its count can be short. That limit may run through a band here, so the marks and centres of H 1s and C 2p may depend on it."]}, "run_times": {"this_property": ["Our DFT code, r²SCAN+rVV10 single point with density of states (50 atoms, 36 k-points, 336-point k-mesh for the density of states, spin-polarised): 3.1 min on 16 vCPUs (AMD EPYC)."]}}